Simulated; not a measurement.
{"formula": "VN3S2Br2", "space_group": "P-1", "property": "band gap", "method": {"name": "HSE06, without phonons or spin–orbit coupling, but for the values that name the coupling", "program": "dft", "known_error": "We have no test on such crystals, and in our tests on other compounds of early transition metals HSE06 was usually wider than the measured gap, mostly an edge of absorption, by 0.4 to 1.0 eV."}, "notes": ["HSE06's band edges were sought on its k-mesh, at points where the ground state's bands lie at or near their edges, and where its own levels pointed to a narrower gap. So a place that symmetry doesn't fix is usually taken from those bands, and is only rough.", "Coordinates of k are in the reciprocal axes of the conventional cell."], "structure": {"cell": {"a": 5.922, "b": 7.405, "c": 7.967, "alpha": 89.14, "beta": 80.05, "gamma": 71.31}, "sites": [["V", "2i", 0.2425, 0.4891, 0.3634], ["N", "2i", 0.0553, 0.1491, 0.8671], ["N", "2i", 0.0751, 0.3762, 0.61], ["N", "2i", 0.3426, 0.5953, 0.1852], ["S", "2i", 0.2216, 0.2052, 0.7124], ["S", "2i", 0.2298, 0.7609, 0.0669], ["Br", "2i", 0.2676, 0.1939, 0.2255], ["Br", "2i", 0.3284, 0.7177, 0.5638]], "relaxed_in": "r²SCAN+rVV10", "starting_structure": "a calculated one from the Materials Project"}, "values": {"band_gap_eV": 1.56, "gap_type": "indirect", "valence_top_at": "near k = (0.23, 0.53, 0.19)", "conduction_bottom_at": "near k = (0.58, 0.37, 0.19)", "least_direct_gap_eV": 1.63, "least_direct_gap_at": "near k = (0.2, 0.53, 0.02)", "band_gap_with_spin_orbit_eV": 1.56}, "ground_state": {"method": "r²SCAN+rVV10", "program": "dft", "energy_above_hull_meV_per_atom": 321, "band_gap_eV": 0.79, "magnetic_order": "none"}, "notes_on_the_results": {"notes": ["Spin–orbit coupling doesn't change the gap in r²SCAN on this structure, and so is taken not to change HSE06's."]}, "run_times": {"this_property": ["HSE06 single point with band energies (16 atoms, 60 k-points, bands at 10 k-points): 24 s on 32 vCPUs (AMD EPYC).", "r²SCAN single point (16 atoms, 36 k-points): 12 s on 4 vCPUs (AMD EPYC).", "r²SCAN single point (16 atoms, 140 k-points): 12 s on 16 vCPUs (AMD EPYC).", "r²SCAN single point with band energies, 2 runs (16 atoms, 80 k-points): 10 s (bands at 68 k-points) and 16 s (bands at 240 k-points) on 16 vCPUs (AMD EPYC).", "r²SCAN+SOC single point with band energies (16 atoms, 48 k-points, with a search for the band edges over many further k-points): 16 s on 16 vCPUs (AMD EPYC).", "Together these used 28 vCPU-minutes.", "Of these, the runs added for a study of the band edges with spin–orbit coupling (methods run: r²SCAN, r²SCAN+SOC) used 15 vCPU-minutes.", "A calculation may also rest on runs that weren't added for it."]}}